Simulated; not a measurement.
{"formula": "Tl2Te", "space_group": "C2/c", "property": "relaxed structure and ground state", "method": {"name": "r²SCAN", "program": "VASP 6.6.1", "in_general": "The crystal is relaxed with density functional theory in VASP, a plane-wave PAW code, using r²SCAN, a meta-GGA functional, with spin. DFT starts from a learned potential's guess (PET-MAD or PET-OMat) where that lies near the starting structure, and from the starting structure too where the guess goes far. A few collinear magnetic orders are tried wherever a moment survives, and the relaxation keeps the starting symmetry unless such an order lowers it. All this is at 0 K, for perfectly ordered crystals, without zero-point energy, spin–orbit coupling, a Hubbard U or long-range dispersion forces. VASP gives the energies, forces and stresses, and our own optimiser moves the atoms and the cell, with the stress corrected for the finite cutoff.", "caveats": ["Spin–orbit coupling, which is left out, may narrow or close this gap. In our tests on 202 insulators with thallium, pooled over methods from PBE and r²SCAN to hybrids and G₀W₀, it took 0.15 eV off the gap in the median, and up to 1.0."]}, "structure": {"cell": {"a": 16.057, "b": 9.124, "c": 31.855, "beta": 99.71}, "sites": [["Tl", "8f", 0.0071, 0.229, 0.1471], ["Tl", "8f", 0.0408, 0.271, 0.8094], ["Tl", "8f", 0.088, 0.1073, 0.588], ["Tl", "8f", 0.0803, 0.4203, 0.9289], ["Tl", "8f", 0.1072, 0.4312, 0.2414], ["Tl", "8f", 0.1328, 0.4678, 0.0374], ["Tl", "8f", 0.134, 0.0755, -0.0012], ["Tl", "8f", 0.1487, 0.0512, 0.6975], ["Tl", "8f", 0.1966, 0.09, 0.3123], ["Tl", "8f", 0.208, 0.225, 0.4356], ["Tl", "8f", 0.2242, 0.2343, 0.1227], ["Te", "4e", 0, 0.0947, 0.25], ["Te", "8f", 0.0364, 0.2477, 0.4861], ["Te", "8f", 0.1017, 0.4246, 0.6285], ["Te", "8f", 0.1097, 0.0732, 0.8943], ["Te", "8f", 0.1588, 0.4237, 0.3521], ["Te", "8f", 0.2325, 0.2571, 0.7739]], "relaxed_in": "r²SCAN", "starting_structure": "a measured one from the Crystallography Open Database", "before_relaxation": {"space_group": "C2/c", "cell": {"a": 15.662, "b": 8.987, "c": 31.196, "beta": 100.76}, "sites": [["Tl", "8f", 0.0086, 0.2388, 0.1425], ["Tl", "8f", 0.0395, 0.2594, 0.8078], ["Tl", "8f", 0.083, 0.0902, 0.5849], ["Tl", "8f", 0.083, 0.4103, 0.9298], ["Tl", "8f", 0.1055, 0.4425, 0.2383], ["Tl", "8f", 0.1348, 0.4749, 0.036], ["Tl", "8f", 0.1456, 0.0757, 0.0003], ["Tl", "8f", 0.1486, 0.0452, 0.695], ["Tl", "8f", 0.195, 0.0964, 0.3124], ["Tl", "8f", 0.2144, 0.2439, 0.4379], ["Tl", "8f", 0.2205, 0.2372, 0.1204], ["Te", "4e", 0, 0.0988, 0.25], ["Te", "8f", 0.0317, 0.2437, 0.4825], ["Te", "8f", 0.1048, 0.41, 0.6284], ["Te", "8f", 0.1131, 0.0634, 0.895], ["Te", "8f", 0.1584, 0.434, 0.3511], ["Te", "8f", 0.2307, 0.2498, 0.774]]}}, "values": {"volume_Å3_per_atom": 34.85, "density_g_per_cm3": 8.52, "formation_energy_eV_per_atom": -0.368, "cohesive_energy_eV_per_atom": 2.51, "band_gap_eV": 0.86, "least_direct_gap_eV": 0.92, "magnetic_order": "none"}, "measured": ["Measured at 293 K: a = 15.662 Å, b = 8.987 Å, c = 31.196 Å and β = 100.76° (Černý et al., Acta Crystallographica C, 2002; COD 2012689). The relaxed volume is 6.6% larger. In the measured cell, the relaxed fractional coordinates put every atom within 0.21 Å of its measured place."], "notes_on_the_results": {"notes": ["Relaxed Tl₂Te: space group C2/c, 66 atoms in the primitive cell, 34.85 Å³ per atom, 8.52 g/cm³", "Neighbours: Tl1 has 4 Te at 3.21 to 3.60 Å and 3 Tl (1 at 3.61, 1 at 3.66 and 1 at 3.70 Å) [TlTe₄, with angles of 84 to 148°; 1 more Te at 4.19 Å]. Tl2 and Tl5 have 5 Te at 3.20 to 3.84 Å and 4 Tl at 3.58 to 3.79 Å. Tl3 has 3 Te (1 at 3.16, 1 at 3.33 and 1 at 3.46 Å) and 2 Tl at 3.48 and 3.50 Å [TlTe₃, with angles of 91, 92 and 96°]. Tl4 has 5 Te at 3.18 to 3.88 Å and 7 Tl at 3.44 to 4.04 Å. Tl6 has 3 Te (1 at 3.18, 1 at 3.31 and 1 at 3.36 Å) and 5 Tl at 3.44 to 3.89 Å. Tl7 and Tl10 have 3 Te at 3.21 to 3.42 Å and 4 Tl at 3.47 to 3.87 Å. Tl8 has 4 Te at 3.18 to 3.71 Å and 3 Tl (1 at 3.50, 1 at 3.61 and 1 at 3.62 Å) [TlTe₄, all to one side, with angles of 72 to 159°; 1 more Te at 4.06 Å]. Tl9 has 6 Te at 3.39 to 3.49 Å [TlTe₆ octahedron, angles 86 to 93°]. Tl11 has 4 Te at 3.25 to 3.70 Å and 2 Tl at 3.57 and 3.70 Å [TlTe₄, all to one side, with angles of 77 to 164°]. Te1 has 10 Tl at 3.41 to 3.84 Å. Te2 and Te3 have 8 Tl at 3.16 to 3.88 Å. Te4 and Te6 have 8 Tl at 3.18 to 3.54 Å. Te5 has 8 Tl at 3.21 to 3.71 Å.", "DFT ends in this structure both from the starting structure and from a learned potential's guess.", "Formation energy: −0.368 eV per atom, from hcp Tl (space group P6_3/mmc) and trigonal Te (space group P3_121).", "Cohesive energy: 2.51 eV per atom, from free atoms. The elements' own are Tl 2.08, Te 2.27. These all leave out spin–orbit coupling, which usually lowers a free atom's energy more than a bound one's, and so would probably lower the crystal's cohesive energy.", "Magnetism: no moments survive from a start with parallel spins.", "Band gap (r²SCAN): 0.86 eV, indirect, from Γ to the zone-boundary point k = (1, 0, 0). The least direct gap is 0.92 eV, at Γ. Spin–orbit coupling, which is left out, may narrow or close this gap. In our tests on 202 insulators with thallium, pooled over methods from PBE and r²SCAN to hybrids and G₀W₀, it took 0.15 eV off the gap in the median, and up to 1.0. Here k is in the reciprocal axes of the conventional cell."]}, "run_times": {"this_calculation": ["The learned potential PET-MAD, first guess at the structure, which DFT may not use (66 atoms): 12 s on 4 vCPUs (Intel Xeon).", "VASP, r²SCAN single point, 2 runs (66 atoms, 4 k-points, spin-polarised, light settings): 50 to 54 min each on 16 vCPUs (AMD EPYC).", "The learned potential PET-OMat, finite-difference Hessian to precondition DFT's relaxation, 3 runs (66 atoms): 25 to 26 s each on 4 vCPUs, summing to 76 s.", "VASP, r²SCAN relaxation, 3 runs (66 atoms): from 2.1 h (9 k-points, 4 steps) to 3.6 h (12 k-points, 3 steps) on 32 vCPUs, summing to 8.8 h.", "VASP, r²SCAN single point with band energies (66 atoms, 12 k-points, bands at 59 k-points): 4.6 h on 32 vCPUs (AMD EPYC).", "Together these used 459 vCPU-hours."]}}